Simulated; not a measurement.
{"formula": "MgZnSe2", "space_group": "Pmn2_1", "property": "point defect", "of": {"defect": "Mg on Zn's site"}, "method": {"name": "HSE06 supercell at one k-point, with the atoms held where r²SCAN+rVV10 left them after a search in PBEsol, and corrected for its size", "program": "VASP 6.6.1, with our DFT code for the band gap and the permittivities, and pydefect 0.10.1 for the correction", "known_error": "This sort of defect wasn't checked systematically, but donors' levels deeper than 0.1 eV were 0.3 eV from measured ones on average, and anion vacancies' 0.5 eV."}, "notes": ["Charges from +2 to −2 were calculated, in a supercell of 48 atoms whose images lie 10.0 Å apart. There, at one mean-value k-point, away from Γ, VASP relaxed 17 defect structures with PBEsol, and then, with r²SCAN+rVV10, the best at each charge that the defect held. A relaxation stops, often at its first step in the second functional, once it is predicted to gain under 4 meV more in the first or 8 meV in the second, and that gain is counted. One that runs out of steps may have up to 50 meV left. The size correction (after Kumagai and Oba) uses a static permittivity of 7.8 to 8.0 by axis.", "VASP then ran HSE06 on one of the defect's structures and on the perfect cell, with the atoms held. Those are the states that were stable in r²SCAN or might become so, and the hybrid hasn't tested any other charge. The valence-band top is the perfect cell's highest level, moved by r²SCAN's step from its k-point to the true top, and the gap of 3.0 eV is HSE06's by our DFT code.", "An electron that might trap itself beside it wasn't sought. Only the nearest neighbours are listed, so longer bonds may be left out.", "The remaining notes are on the crystal's structure and ground state.", "The gap in r²SCAN+rVV10 is typically 20 to 30% too narrow, by our tests."], "caution": "Some of these results are doubtful; see the notes after them.", "structure": {"cell": {"a": 4.08, "b": 8.203, "c": 5.783}, "sites": [["Mg", "2a", 0, 0.1315, 0], ["Zn", "2a", 0, 0.6188, 0.004], ["Se", "2a", 0, 0.3832, 0.264], ["Se", "2a", 0, 0.8679, 0.2374]], "relaxed_in": "r²SCAN+rVV10", "starting_structure": "a calculated one from the Alexandria database"}, "values": {"host_band_gap_eV": 2.98, "stable_charges": [0], "transition_levels": []}, "ground_state": {"method": "r²SCAN+rVV10", "program": "our DFT code", "energy_above_hull_meV_per_atom": 25, "magnetic_order": "none"}, "notes_on_the_results": {"notes": ["The defect is neutral at every Fermi level, with no level found in the gap. No positive state was found to be stable in the gap. No negative state was found to be stable in the gap.", "Counting from the valence-band top, the study from r²SCAN+rVV10's energies, in the same gap, has no level in the gap.", "At a charge of 0, it has 4 Se at 2.56 Å, where Zn had 4 Se at 2.46 Å.", "HSE06 often makes so wide a gap too narrow, by a few tenths of an eV or, in the widest, by over 2 eV, so levels may lie further from one edge or both than is given, and one just inside the true gap may be missed.", "Another form of this crystal is 1 meV per atom lower, so this one may be unstable to a distortion that this supercell can't hold."]}, "run_times": {"this_property": ["Our DFT code, r²SCAN single point, 2 runs (8 atoms): 10 s (48 k-points) and 13 s (210 k-points) on 4 vCPUs.", "Our DFT code, r²SCAN single point with band energies, 3 runs (8 atoms): from 6 s (48 k-points, bands at 4 k-points) to 13 s (48 k-points, bands at 87 k-points) on 4 vCPUs (AMD EPYC), summing to 26 s.", "Our DFT code, HSE06 single point (8 atoms, 64 k-points): 44 s on 16 vCPUs (Intel Xeon).", "Our DFT code, r²SCAN DFPT Γ-point phonons, permittivity and Born charges with their ground state (8 atoms, 80 k-points, 350-point k-mesh for the density and further k-points of its own for the field's response): 2.2 min on 4 vCPUs (AMD EPYC 9R45).", "pydefect, finite-size charge corrections, 16 runs: 2 to 4 s each on 4 vCPUs (AMD EPYC), summing to 36 s.", "Its runs, timed or not, include those on the perfect crystal, and the semilocal search for the defect's structures."]}}